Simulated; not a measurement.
{"formula": "Fe3Si", "space_group": "Fm-3m", "property": "sound speeds, the Debye temperature, and rough estimates of the thermal conductivity", "method": {"name": "Christoffel's equation for sound, starting from the crystal as relaxed in rev-vdW-DF2", "program": "VASP 6.6.1", "run_in": "rev-vdW-DF2", "by_quantity": ["Debye temperature, longitudinal speed of sound, transverse speed of sound: rev-vdW-DF2, from the elastic constants"], "in_general": "The elastic constants, from strained cells in the ground state's own method, give the speeds and the Debye temperature. Cahill's model gives the conductivity of a glass, and Slack's formula a rough one for the crystal, with no scattering calculated and the anharmonicity guessed from Poisson's ratio. In our test on 51 measured crystals, with r²SCAN's elastic constants, Slack's was typically off by a factor of 2.6, either way. The ground state's own program gives the stresses. Our own scripts fit the elastic constants to them, and apply the published formulas."}, "structure": {"cell": {"a": 5.571}, "sites": [["Fe", "4a", 0, 0, 0], ["Fe", "8c", 0.25, 0.25, 0.25], ["Si", "4b", 0.5, 0.5, 0.5]], "relaxed_in": "rev-vdW-DF2", "starting_structure": "a measured one from the Crystallography Open Database"}, "values": {"longitudinal_sound_speed_of_a_polycrystal_in_km/s": 6.94, "shear_sound_speed_of_a_polycrystal_in_km/s": 3.69, "Debye_mean_of_the_sound_speeds_in_km/s": 4.06, "highest_sound_speed_in_any_direction_in_km/s": 7.52, "lowest_sound_speed_in_any_direction_in_km/s": 2.78, "acoustic_impedance_of_a_polycrystal_in_MRayl": 52.2, "Debye_temperature_from_the_elastic_constants_in_K": 546, "least_lattice_thermal_conductivity_at_300_K_by_Cahill's_model_in_W/(m_K)": 1.3, "lattice_thermal_conductivity_at_300_K_by_Slack's_formula_in_W/(m_K)": null}, "notes_on_the_results": {"notes": ["Sound, from the elastic constants by VASP's rev-vdW-DF2: in a polycrystal 6.94 km/s lengthwise and 3.69 in shear, from a bulk modulus of 226 GPa, a shear modulus of 102 GPa and a density of 7.52 g/cm³. Its acoustic impedance is 52.2 MRayl.", "The three waves' speeds in km/s are 6.35, 4.45 and 4.45 along a. Over all directions they range from 2.78 to 7.52.", "Debye temperature: 546 K, from a mean speed of 4.06 km/s, which is over the single crystal's directions and weights the slowest waves most.", "Cahill's model gives 1.30 W/(m K) at 300 K for the conductivity that its lattice would have as a glass, which is roughly the least that it could have.", "In rev-vdW-DF2 it is a metal, whose electrons carry and scatter heat, so Slack's estimate is left out."]}, "run_times": {"this_calculation": ["The learned potential PET-OMat, finite-difference Hessian to precondition DFT's relaxation, 3 runs (4 atoms): 1 to 10 s each on 4 vCPUs (AMD EPYC), summing to 21 s.", "VASP, rev-vdW-DF2 relaxation in a fixed cell for the elastic constants, 3 runs (4 atoms, 19×19×19 k-mesh, spin-polarised): from 1.8 min (1 step) to 17 min (3 steps) on 16 vCPUs (AMD EPYC), summing to 30 min.", "Together these used 7.9 vCPU-hours."]}}